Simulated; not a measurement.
{"series": "The resistance of grain boundaries in Ru (hcp): symmetric tilt about [1-100]", "what_changes": "the tilt angle, which is 0° on (0001). A member keeps its usual name, which may be another description of the same boundary.", "about": "These values are gathered from the members' own records, and the series may have further members that aren't given here. A pair of members is compared in the methods that have both. The methods disagree on it if two put it in opposite orders, each by more than any stated margin, and it's otherwise too close to tell if one is within that margin. Signs are counted likewise. A percentage is null where the mean size is within the margin. Agreement between methods doesn't show that they're right.", "quantities": [{"quantity": "the specific resistance at 300 K, in fΩ m²", "methods_and_checks": ["Landauer transmission from plane-wave DFT, in r²SCAN, PBEsol and LAK (the meta-GGA of Lebeda, Aschebrock and Kümmel), across one flat, ordered boundary that r²SCAN relaxed from potentials' proposals. The resistance leaves out the perfect crystals' ballistic one. This method missed its lab check. As a share of what measured polycrystals show for each boundary crossed, which is itself uncertain by up to twofold, the median resistance of clean coincidence boundaries was about 90% in Al, 20% in Cu and 20% in Ni. Against less certain measurements it was about 50% in Au and 80% in Mo. Aluminium's coherent twin resisted 9 times as much as in its one measurement, in each of two programs. Earlier studies by this method missed too, as real boundaries in bulk metals resisted more than the calculated ones."], "members": [{"member": "(1 1 -2 12)[1-100] symmetric tilt boundary, at 29°", "note": "In the transmission's longer slab r²SCAN leaves a force of 0.14 eV/Å on a relaxed atom.", "r²SCAN": 0.674, "PBEsol": 0.674, "LAK": 0.682}, {"member": "(1 1 -2 11)[1-100] symmetric tilt boundary, at 32°", "note": "In the transmission's longer slab r²SCAN leaves a force of 0.16 eV/Å on a relaxed atom.", "r²SCAN": 0.698, "PBEsol": 0.695, "LAK": 0.707}, {"member": "(1 1 -2 10)[1-100] symmetric tilt boundary, at 35°", "note": "In the transmission's longer slab r²SCAN leaves a force of 0.15 eV/Å on a relaxed atom.", "r²SCAN": 0.753, "PBEsol": 0.75, "LAK": 0.765}, {"member": "(11-29)[1-100] symmetric tilt boundary, at 39°", "note": "In the transmission's longer slab r²SCAN leaves a force of 0.15 eV/Å on a relaxed atom.", "r²SCAN": 0.696, "PBEsol": 0.694, "LAK": 0.706}, {"member": "(11-28)[1-100] symmetric tilt boundary, at 43°", "note": "In the transmission's longer slab r²SCAN leaves a force of 0.13 eV/Å on a relaxed atom.", "r²SCAN": 0.74, "PBEsol": 0.735, "LAK": 0.754}, {"member": "(11-27)[1-100] symmetric tilt boundary, at 48°", "note": "In the transmission's longer slab r²SCAN leaves a force of 0.15 eV/Å on a relaxed atom.", "r²SCAN": 0.739, "PBEsol": 0.741, "LAK": 0.746}, {"member": "(11-26)[1-100] symmetric tilt boundary, at 55°", "note": "In the transmission's longer slab r²SCAN leaves a force of 0.15 eV/Å on a relaxed atom.", "r²SCAN": 0.575, "PBEsol": 0.578, "LAK": 0.575}, {"member": "(11-25)[1-100] symmetric tilt boundary, at 64°", "note": "In the transmission's longer slab r²SCAN leaves a force of 0.15 eV/Å on a relaxed atom.", "r²SCAN": 0.639, "PBEsol": 0.641, "LAK": 0.643}, {"member": "(22-49)[1-100] symmetric tilt boundary, at 70°", "note": "In the transmission's longer slab r²SCAN leaves a force of 0.21 eV/Å on a relaxed atom.", "r²SCAN": 0.691, "PBEsol": 0.694, "LAK": 0.695}, {"member": "(11-24)[1-100] symmetric tilt boundary, at 76°", "note": "In the transmission's longer slab r²SCAN leaves a force of 0.16 eV/Å on a relaxed atom.", "r²SCAN": 0.741, "PBEsol": 0.74, "LAK": 0.747}, {"member": "(22-47)[1-100] symmetric tilt boundary, at 84°", "note": "In the transmission's longer slab r²SCAN leaves a force of 0.12 eV/Å on a relaxed atom.", "r²SCAN": 0.721, "PBEsol": 0.719, "LAK": 0.733}, {"member": "(11-23)[1-100] symmetric tilt boundary, at 93°", "note": "In the transmission's longer slab r²SCAN leaves a force of 0.12 eV/Å on a relaxed atom.", "r²SCAN": 0.649, "PBEsol": 0.647, "LAK": 0.656}, {"member": "(33-68)[1-100] symmetric tilt boundary, at 100°", "note": "In the transmission's longer slab r²SCAN leaves a force of 0.14 eV/Å on a relaxed atom.", "r²SCAN": 0.656, "PBEsol": 0.655, "LAK": 0.667}, {"member": "(22-45)[1-100] symmetric tilt boundary, at 103°", "note": "In the transmission's longer slab r²SCAN leaves a force of 0.12 eV/Å on a relaxed atom.", "r²SCAN": 0.602, "PBEsol": 0.602, "LAK": 0.609}, {"member": "(33-67)[1-100] symmetric tilt boundary, at 107°", "note": "In the transmission's longer slab r²SCAN leaves a force of 0.11 eV/Å on a relaxed atom.", "r²SCAN": 0.553, "PBEsol": 0.554, "LAK": 0.559}, {"member": "(11-22)[1-100] symmetric tilt boundary, at 115°", "r²SCAN": 0.392, "PBEsol": 0.393, "LAK": 0.393}, {"member": "(33-65)[1-100] symmetric tilt boundary, at 124°", "r²SCAN": 0.547, "PBEsol": 0.549, "LAK": 0.55}, {"member": "(22-43)[1-100] symmetric tilt boundary, at 129°", "r²SCAN": 0.58, "PBEsol": 0.584, "LAK": 0.584}, {"member": "(33-64)[1-100] symmetric tilt boundary, at 134°", "note": "Few or none of the search's random starts led straight to this form, so a lower one may well exist. The bicrystal in which it was searched was distorted even in its grains' middles, so thicker grains may have another form.", "r²SCAN": 0.607, "PBEsol": 0.609, "LAK": 0.609}, {"member": "(11-21)[1-100] symmetric tilt boundary, at 145°", "r²SCAN": 0.396, "PBEsol": 0.398, "LAK": 0.398}, {"member": "(33-62)[1-100] symmetric tilt boundary, at 156°", "r²SCAN": 0.55, "PBEsol": 0.551, "LAK": 0.554}, {"member": "(22-41)[1-100] symmetric tilt boundary, at 162°", "r²SCAN": 0.448, "PBEsol": 0.449, "LAK": 0.45}, {"member": "(33-61)[1-100] symmetric tilt boundary, at 168°", "r²SCAN": 0.338, "PBEsol": 0.339, "LAK": 0.342}], "agreement": {"margin": 0.02, "all methods": {"on_each_member's_sign": {"agree": 23, "disagree": 0}, "on_each_pair's_order": {"agree": 227, "disagree": 0, "too_close_to_tell": 26}}, "PBEsol against r²SCAN": {"on_each_member's_sign": {"agree": 23, "disagree": 0}, "on_each_pair's_order": {"agree": 228, "disagree": 0, "too_close_to_tell": 25}, "mean_difference": 0.000261, "mean_absolute_difference_as_percent_of_the_mean_size": 0.3, "mean_absolute_difference_in_changes_between_members_as_percent_of_their_mean_size": 1.9}, "LAK against r²SCAN": {"on_each_member's_sign": {"agree": 23, "disagree": 0}, "on_each_pair's_order": {"agree": 229, "disagree": 0, "too_close_to_tell": 24}, "mean_difference": 0.00604, "mean_absolute_difference_as_percent_of_the_mean_size": 1.0, "mean_absolute_difference_in_changes_between_members_as_percent_of_their_mean_size": 3.3}}}]}